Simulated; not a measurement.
{"material": "amorphous SiO₂/largely crystalline HfO₂ with an oxide layer of 75% Al and 25% Eu", "family": "dipole layers between amorphous silica and largely crystalline hafnia", "design": {"dopant": "Eu", "codopant": "Al", "share": 75}, "added_cations_1e14_per_cm2": {"Al": 5.44, "Eu": 1.81}, "method": "Learned potentials made this structure. NEP89 quenched the two films, and PET-MAD relaxed them, and then, with every mass set to 25 u, melted the middle of the stack at 5000 K, held it at 3200 K for 4.5 ps, cooled it to 1400 K in 9 ps and then to 100 K, and relaxed it. r²SCAN in VASP at 420 eV (PAW, Γ point, dipole correction) then relaxed it for up to 12 steps, towards 0.12 eV/Å. Atoms tagged 0 stayed where the potentials put them, and those tagged 2 moved as one body. A threshold shift is the vacuum step of a blank, which is the same stack with a layer of HfO₂, less this stack's. The learned potential is poor for open 4f shells, so it melted Y in place of Eu, and only the DFT relaxation tells the two apart. There Eu is trivalent, with its 4f electrons held in the core, so their levels are left out of the gap. Our DFT code has no PAW file of Eu, Gd or Yb with 4f in the core, so VASP calculated these cells. The undoped ones are our DFT code's.", "check_against_measurements": "This method missed its check: for six elements, differences between mean shifts were 0.32 V off, where 0.25 was allowed and predicting no change gives 0.44. That supports a large change's direction, and not its size. The other quantities are unchecked. Measured with Al alone, in other stacks: +40 mV for each 10¹⁴/cm² (Suarez-Segovia et al., IEEE Electron Device Letters), and +0.12 V for 0.56 nm of its oxide (Zheng et al., IEEE Transactions on Electron Devices, 2022). No measured shift was compared for Eu.", "limits": "There is no silicon channel, gate metal or fixed charge, and the layer was put at the interface by hand. The potentials have no explicit long-range electrostatics. PET-MAD's energies favour large dipoles more than r²SCAN's do, so it probably exaggerates differences between layers. The slab's free faces can set its gap. The melt's height is fixed by an assumed volume for each oxide, which the added thickness mostly repeats.", "note": "This is one small glass. Its step scatters from glass to glass by 0.6 to 1.2 V, depending on the layer, so only the mean of many is a prediction. A state's shares are of its weight inside VASP's PAW spheres, and another division would give other shares.", "zero_of_the_shifts": "The blank only adds HfO₂ to HfO₂, which should shift nothing, yet its vacuum step lies 0.26 ± 0.05 V from that of the stack with no layer, for an unknown cause. So the zero of these shifts is unsure by about that much, and those from the blank were mostly more negative than the measured ones.", "threshold_shift_of_all_cells_V": {"mean": 0.061, "standard_error": 0.088, "cells": 125, "mean_from_the_stack_with_no_layer": 0.329}, "r2SCAN": {"vacuum_step_hafnia_less_silica_eV": -1.523, "slab_gap_eV": 3.539, "highest_filled_state_shares": {"O": 0.95, "Si": 0.0, "Hf": 0.03, "Eu": 0.01, "Al": 0.0}, "lowest_empty_state_shares": {"O": 0.16, "Si": 0.0, "Hf": 0.84, "Eu": 0.0, "Al": 0.0}, "threshold_shift_V": -0.306, "largest_force_left_eV_per_angstrom": 0.107, "dopants": {"Al": {"effective_coordination_number": 3.96, "oxygen_bond_angstrom": 1.772, "share_of_its_oxygens_on_Si": 0.43, "share_of_its_oxygens_on_Hf": 0.48}, "Eu": {"effective_coordination_number": 4.35, "oxygen_bond_angstrom": 2.262, "share_of_its_oxygens_on_Si": 0.5, "share_of_its_oxygens_on_Hf": 0.4}}, "Si_O_Si_bridges": 42, "oxygens_on_one_Si": 12, "O_O_bonds": 0}, "structure_from_the_learned_potentials": {"cell_angstrom": [10.5, 10.5, 29.0], "elements": "O O Si O O Si O O O O Si Si O Si O O Si Si Si O Si O O O Si Si O O O O Si Si O O O O Si O O O O O Si O Si Si O Si O O O O Si O O O O O O O O Si O Si Si Si O O Si O O O O O Hf O O O O O O Hf Hf Hf Hf O Hf Hf O O O O O O O Hf O Hf O O O O O O Hf O Hf Hf O O Hf O Hf O O O O O Hf Hf Hf O O Hf O O O Hf O O O Hf Hf O O Hf O O O O Hf Hf O O Eu O Al O Al O O O O O O Al Al O Al O Al O Eu O", "tags": "10011100110111100111001010010100011010000001010000110001011001111111010121122121211112211111222221211221122211222122111111112222111221221211222211111111111111111111", "positions_angstrom": [[8.006, 5.656, 13.296], [4.109, 6.675, 7.514], [1.584, 4.051, 8.037], [0.953, 10.37, 12.315], [6.12, 5.359, 11.558], [2.632, 5.333, 10.494], [2.352, 7.379, 5.76], [8.678, 5.124, 7.654], [2.482, 1.039, 10.197], [8.841, 3.545, 9.755], [1.629, 8.667, 6.481], [9.362, 4.744, 13.379], [1.566, 7.774, 12.681], [2.33, 8.325, 9.535], [7.95, 10.13, 12.889], [1.655, 8.47, 8.107], [7.398, 9.168, 8.57], [1.662, 7.117, 16.377], [8.065, 9.052, 11.711], [1.708, 2.133, 12.498], [3.836, 0.393, 6.339], [2.869, 3.189, 7.569], [5.597, 6.634, 13.815], [0.127, 3.354, 7.873], [6.698, 6.403, 12.666], [7.943, 5.652, 6.29], [7.91, 9.407, 5.47], [2.748, 6.819, 9.92], [6.96, 10.434, 7.65], [3.639, 9.249, 9.707], [5.672, 6.67, 7.933], [6.789, 10.482, 6.029], [5.194, 10.15, 5.788], [1.1, 8.909, 10.367], [2.341, 7.082, 14.965], [5.534, 3.272, 6.695], [0.641, 8.734, 11.893], [0.074, 8.82, 5.993], [6.182, 8.06, 8.629], [6.534, 6.389, 6.602], [7.602, 4.289, 5.417], [2.514, 9.981, 6.087], [3.943, 3.288, 6.339], [5.282, 2.384, 12.361], [9.007, 8.393, 6.196], [6.072, 1.927, 11.056], [3.984, 0.674, 7.944], [2.973, 6.073, 6.508], [8.116, 2.613, 7.32], [3.692, 1.853, 5.585], [0.155, 5.613, 13.337], [1.613, 4.419, 9.635], [9.042, 3.619, 8.168], [3.614, 4.779, 5.685], [7.008, 1.477, 5.384], [3.996, 4.43, 10.435], [8.846, 6.849, 5.643], [2.449, 5.3, 12.073], [9.289, 3.496, 12.339], [8.65, 8.45, 7.794], [5.913, 5.393, 8.901], [3.854, 0.341, 9.529], [7.682, 1.681, 11.23], [9.013, 2.578, 11.037], [1.262, 1.175, 11.249], [5.599, 4.614, 10.241], [7.067, 7.786, 11.936], [5.207, 0.74, 10.309], [7.038, 2.917, 6.154], [7.803, 9.509, 10.121], [1.665, 5.462, 7.259], [6.118, 3.139, 9.965], [0.41, 5.902, 23.609], [9.237, 4.252, 14.96], [5.02, 5.295, 18.583], [8.05, 7.644, 21.6], [5.329, 0.648, 21.796], [8.262, 2.791, 17.407], [8.094, 2.392, 23.555], [2.563, 0.682, 14.726], [0.404, 2.402, 23.614], [5.609, 7.043, 15.759], [5.139, 9.543, 17.893], [2.917, 4.228, 16.344], [10.21, 6.208, 18.289], [0.402, 9.405, 23.616], [6.802, 4.143, 23.182], [7.37, 7.574, 19.515], [1.442, 9.521, 19.671], [3.4, 0.305, 17.604], [9.099, 6.032, 19.989], [4.336, 5.728, 16.69], [8.05, 4.141, 21.597], [8.094, 9.388, 23.561], [5.329, 4.148, 21.792], [1.552, 7.654, 23.186], [0.079, 0.65, 21.798], [2.66, 0.634, 19.505], [2.8, 7.659, 21.6], [6.129, 3.542, 18.509], [6.684, 9.598, 19.52], [8.05, 0.64, 21.602], [5.329, 7.651, 21.794], [1.478, 2.169, 19.752], [8.091, 4.112, 19.129], [0.077, 7.653, 21.8], [4.214, 2.399, 22.081], [6.8, 7.644, 23.185], [8.146, 2.282, 19.948], [1.364, 5.554, 16.915], [1.55, 0.653, 23.19], [8.099, 5.888, 23.555], [9.465, 2.397, 22.084], [4.473, 1.855, 19.986], [5.653, 2.396, 23.609], [2.845, 9.404, 23.56], [6.705, 5.675, 19.662], [1.696, 2.547, 16.57], [1.691, 4.111, 19.668], [2.515, 7.867, 19.527], [6.44, 2.599, 16.467], [6.087, 0.843, 17.773], [6.491, 4.546, 15.823], [6.47, 1.196, 19.731], [2.8, 4.151, 21.596], [2.85, 5.903, 23.55], [2.848, 2.406, 23.558], [9.467, 5.897, 22.083], [4.298, 2.63, 16.043], [8.814, 7.953, 18.226], [3.971, 6.193, 19.994], [9.463, 9.4, 22.087], [6.799, 0.643, 23.187], [1.279, 6.242, 19.615], [5.656, 5.897, 23.606], [4.217, 5.9, 22.078], [0.069, 7.564, 16.511], [0.079, 4.148, 21.798], [3.246, 4.12, 18.459], [4.047, 9.352, 19.792], [1.555, 4.15, 23.184], [4.213, 9.4, 22.085], [5.652, 9.396, 23.613], [2.8, 0.657, 21.603], [9.974, 2.598, 16.238], [7.416, 1.668, 15.066], [1.783, 6.199, 13.512], [10.091, 1.203, 14.478], [3.039, 1.353, 16.222], [10.32, 1.624, 10.698], [5.828, 7.46, 18.081], [5.177, 8.914, 16.026], [2.54, 7.864, 17.521], [2.628, 4.552, 14.425], [9.574, 8.449, 11.858], [8.895, 8.251, 16.439], [1.167, 0.915, 13.822], [10.384, 4.131, 18.769], [8.407, 0.353, 14.442], [8.619, 5.33, 17.444], [8.037, 5.292, 15.799], [7.695, 7.064, 15.746], [3.49, 3.42, 12.839], [8.681, 9.75, 15.739]]}, "structure_after_r2SCAN": {"cell_angstrom": [10.5, 10.5, 29.0], "elements": "O O Si O O Si O O O O Si Si O Si O O Si Si Si O Si O O O Si Si O O O O Si Si O O O O Si O O O O O Si O Si Si O Si O O O O Si O O O O O O O O Si O Si Si Si O O Si O O O O O Hf O O O O O O Hf Hf Hf Hf O Hf Hf O O O O O O O Hf O Hf O O O O O O Hf O Hf Hf O O Hf O Hf O O O O O Hf Hf Hf O O Hf O O O Hf O O O Hf Hf O O Hf O O O O Hf Hf O O Eu O Al O Al O O O O O O Al Al O Al O Al O Eu O", "tags": "10011100110111100111001010010100011010000001010000110001011001111111010121122121211112211111222221211221122211222122111111112222111221221211222211111111111111111111", "positions_angstrom": [[7.848, 5.546, 13.411], [4.109, 6.675, 7.514], [1.584, 4.051, 8.037], [0.903, 10.252, 12.268], [6.122, 5.227, 11.553], [2.601, 5.302, 10.52], [2.352, 7.379, 5.76], [8.678, 5.124, 7.654], [2.476, 1.015, 10.23], [8.843, 3.523, 9.758], [1.629, 8.667, 6.481], [9.197, 4.612, 13.462], [1.428, 7.638, 12.705], [2.29, 8.267, 9.546], [7.689, 10.029, 12.87], [1.655, 8.47, 8.107], [7.398, 9.168, 8.57], [1.333, 6.82, 16.446], [7.938, 8.951, 11.718], [1.71, 1.965, 12.626], [3.836, 0.393, 6.339], [2.869, 3.189, 7.569], [5.4, 6.468, 13.788], [0.127, 3.354, 7.873], [6.578, 6.285, 12.691], [7.943, 5.652, 6.29], [7.91, 9.407, 5.47], [2.764, 6.778, 9.932], [6.96, 10.434, 7.65], [3.574, 9.225, 9.725], [5.672, 6.67, 7.933], [6.789, 10.482, 6.029], [5.194, 10.15, 5.788], [1.002, 8.73, 10.365], [2.03, 6.93, 15.046], [5.534, 3.272, 6.695], [0.543, 8.621, 11.895], [0.074, 8.82, 5.993], [6.182, 8.06, 8.629], [6.534, 6.389, 6.602], [7.602, 4.289, 5.417], [2.514, 9.981, 6.087], [3.943, 3.288, 6.339], [5.328, 2.305, 12.352], [9.007, 8.393, 6.196], [6.076, 1.856, 11.021], [3.984, 0.674, 7.944], [2.973, 6.073, 6.508], [8.116, 2.613, 7.32], [3.692, 1.853, 5.585], [-0.006, 5.47, 13.415], [1.602, 4.397, 9.634], [9.042, 3.619, 8.168], [3.614, 4.779, 5.685], [7.008, 1.477, 5.384], [3.974, 4.413, 10.463], [8.846, 6.849, 5.643], [2.341, 5.224, 12.089], [9.153, 3.412, 12.371], [8.65, 8.45, 7.794], [5.913, 5.393, 8.901], [3.831, 0.308, 9.528], [7.686, 1.592, 11.139], [8.995, 2.53, 11.027], [1.261, 1.109, 11.299], [5.578, 4.556, 10.208], [6.983, 7.65, 11.944], [5.2, 0.671, 10.292], [7.038, 2.917, 6.154], [7.765, 9.439, 10.136], [1.665, 5.462, 7.259], [6.069, 3.072, 9.922], [-0.057, 5.556, 23.638], [9.014, 4.064, 15.017], [4.59, 5.068, 18.597], [7.583, 7.298, 21.629], [4.863, 0.302, 21.824], [7.857, 2.497, 17.527], [7.628, 2.046, 23.584], [2.297, 0.223, 14.826], [-0.062, 2.057, 23.643], [5.264, 6.786, 15.754], [4.711, 9.206, 17.947], [2.588, 3.915, 16.34], [9.788, 5.837, 18.296], [-0.064, 9.059, 23.645], [6.335, 3.797, 23.211], [6.956, 7.208, 19.545], [1.004, 9.213, 19.658], [3.02, -0.009, 17.667], [8.65, 5.678, 20.002], [4.052, 5.401, 16.647], [7.583, 3.795, 21.626], [7.628, 9.043, 23.59], [4.862, 3.802, 21.821], [1.085, 7.308, 23.216], [-0.387, 0.304, 21.827], [2.237, 0.305, 19.539], [2.333, 7.314, 21.629], [5.699, 3.372, 18.379], [6.239, 9.202, 19.594], [7.583, 0.294, 21.631], [4.862, 7.305, 21.823], [1.111, 1.876, 19.748], [7.596, 3.801, 19.16], [-0.389, 7.307, 21.829], [3.747, 2.053, 22.11], [6.334, 7.298, 23.214], [7.58, 1.968, 19.995], [1.042, 5.239, 16.907], [1.083, 0.307, 23.219], [7.632, 5.542, 23.584], [8.998, 2.052, 22.113], [4.052, 1.525, 20.022], [5.186, 2.05, 23.638], [2.379, 9.059, 23.589], [6.226, 5.359, 19.77], [1.386, 2.244, 16.488], [1.32, 3.818, 19.664], [2.052, 7.545, 19.593], [6.117, 2.299, 16.5], [5.69, 0.501, 17.858], [6.208, 4.134, 15.666], [6.024, 0.766, 19.826], [2.334, 3.805, 21.625], [2.384, 5.557, 23.579], [2.381, 2.06, 23.587], [9.0, 5.551, 22.112], [3.982, 2.31, 16.048], [8.397, 7.63, 18.261], [3.49, 5.854, 20.046], [8.996, 9.054, 22.116], [6.332, 0.297, 23.216], [0.82, 5.933, 19.639], [5.19, 5.551, 23.635], [3.751, 5.554, 22.107], [-0.27, 7.246, 16.632], [-0.388, 3.802, 21.827], [2.854, 3.856, 18.44], [3.598, 9.024, 19.87], [1.088, 3.805, 23.214], [3.746, 9.054, 22.114], [5.185, 9.05, 23.642], [2.334, 0.311, 21.632], [9.57, 2.248, 16.259], [7.338, 1.385, 15.235], [1.616, 6.062, 13.545], [9.894, 0.927, 14.398], [2.728, 1.03, 16.253], [10.347, 1.633, 10.739], [5.41, 7.121, 18.116], [4.847, 8.64, 16.082], [2.244, 7.513, 17.613], [2.464, 4.445, 14.456], [9.464, 8.414, 11.923], [8.564, 7.95, 16.488], [1.021, 0.692, 13.851], [10.023, 3.815, 18.747], [8.24, 0.098, 14.435], [8.15, 5.017, 17.487], [7.683, 4.999, 15.787], [7.322, 6.777, 15.821], [3.505, 3.372, 12.87], [8.502, 9.4, 15.656]]}, "run_times": ["melt and quench of 2 cells with the learned potential PET-MAD, 64 runs (164 atoms): 3,118 to 6,490 s each on 4 vCPUs (AMD EPYC).", "r²SCAN relaxation in VASP, 128 runs (164 atoms): 824 to 10,440 s each on 16 vCPUs (AMD EPYC, Intel Xeon).", "HSE06 single point in VASP, 4 runs (164 atoms): 1,146 to 2,116 s each on 16 vCPUs (AMD EPYC)."]}